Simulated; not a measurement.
{"formula": "BaP3", "space_group": "C2/m", "property": "orbital make-up of the electronic states", "method": {"name": "r²SCAN, with Löwdin's projections of the states", "program": "our DFT code", "known_error": "In our tests on 61 crystals, our DFT code and VASP agreed within 0.05 eV on a centre and 1 point on a share nine times in ten, but another choice of orbitals often changes a share by 10 to 60% of itself, and typically moves a centre by 0.1 eV, or by 0.3 for an early metal's d and 0.7 for a metal's p."}, "notes": ["Our DFT code projects the states on free atoms' orbitals, made orthogonal by Löwdin's method, and our own script averages over energy, so counts and shares are approximate.", "A shell's centre is the mean energy of the middle 80% of its filled states, over all its element's atoms, and its marks are the means around their 10% and 90% points. Its count includes its share of the bonds, so a formally empty shell has one too.", "Energies are from the valence-band top, and states are counted down to −17 eV. A shell may have gaps between its marks, so its centre is a mean and needn't be a level. Weight in a distant band can pull a mark far out, and the centre too.", "The shares of the highest filled and the lowest empty state are means over any states that are degenerate with them. Those within 0.3 eV can differ, since a flatter band nearby can outweigh that state.", "The rest of the states lies in shells that aren't named, such as most elements' outer s, or in no orbital, as between the atoms. Most metals' empty p shells aren't projected on, so their neighbours' counts and shares take in part of that weight.", "The empty d shell of Ba is projected on for the shares, and not for the counts.", "The d shell of Ba is wide enough to take in part of the neighbours' states, so its weight in the filled states can be too high.", "These states are calculated without spin–orbit coupling, which would split Ba 5p.", "The remaining notes are on the crystal's structure and ground state.", "A crystal with this formula and space group has been made, but this one began from another, predicted structure, and needn't have the same arrangement of atoms."], "caution": "The crystal's structure or ground state is in some doubt; see the notes after the results.", "values": {"filled_shells": {"Ba 5p": {"electrons_per_atom": 6.0, "centre_eV": -13.53, "lower_mark_eV": -14.0, "upper_mark_eV": -12.6}, "P 3p": {"electrons_per_atom": 3.8, "centre_eV": -3.65, "lower_mark_eV": -9.5, "upper_mark_eV": -1.0}}, "shares_within_0.3_eV_of_the_valence_band_top_percent": {"P 3p": 81, "Ba 5d": 12, "the rest": 7}, "shares_within_0.3_eV_of_the_conduction_band_bottom_percent": {"Ba 5d": 55, "P 3p": 26, "the rest": 19}, "shares_of_the_highest_filled_state_percent": {"P 3p": 81, "Ba 5d": 13, "the rest": 6}, "shares_of_the_lowest_empty_state_percent": {"Ba 5d": 58, "P 3p": 24, "the rest": 18}}, "structure": {"cell": {"a": 12.009, "b": 7.548, "c": 8.969, "beta": 102.49}, "sites": [["Ba", "4i", 0.0421, 0, 0.2432], ["Ba", "4i", 0.2888, 0, 0.7233], ["P", "4i", 0.3335, 0, 0.3405], ["P", "4i", 0.4082, 0, 0.1311], ["P", "8j", 0.093, 0.2687, 0.5267], ["P", "8j", 0.1547, 0.2492, 0.9811]], "relaxed_in": "r²SCAN", "starting_structure": "a guess, made by putting other elements into another crystal's structure, and relaxing or resizing it with learned potentials"}, "ground_state": {"method": "r²SCAN", "program": "our DFT code", "energy_above_hull_meV_per_atom": 11, "magnetic_order": "none"}, "notes_on_the_results": {"notes": ["The highest energy at which Ba 5p holds most of the states is −13.04 eV, with no empty range between that and the next filled states.", "The remaining notes are on the crystal's structure and ground state.", "The crystal lies 11 meV per atom above another structure of this formula, one from the Materials Project in space group C2/m too but with its atoms arranged differently.", "At its size, the gap in r²SCAN is typically 20 to 40% too narrow, by our tests, and can be under half the real one."]}, "run_times": {"this_property": ["Our DFT code, r²SCAN single point with density of states, 2 runs (16 atoms, 100 k-points, 567-point k-mesh for the density of states): 34 to 38 s each on 16 vCPUs (AMD EPYC).", "Of these, the runs added for the analysis of the shells (methods run: r²SCAN) used 10 vCPU-minutes.", "Of these, the runs added for the analysis of the band edges (methods run: r²SCAN) used 9.1 vCPU-minutes.", "A calculation may also rest on runs that weren't added for it."]}}